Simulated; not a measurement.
{"formula": "La3Au2As4", "space_group": "C2/m", "property": "optical response and colour of a metal", "method": {"name": "r²SCAN+rVV10", "program": "dft", "known_error": "In our tests on 21 metals, its reflectance near 633 nm missed the measured one by 4 percentage points in the median, but by 19 to 28 in copper, TiN and AuAl₂, and in an earlier test by 38 in VN."}, "notes": ["The spectrum is that of independent particles, without local fields or spin–orbit coupling. The free electrons' damping isn't calculated, but taken as 0.1 eV. The transitions between bands are smeared by 0.1 eV, and their lifetimes, which would smooth peaks and dips, are left out.", "A reflectance is a flat surface's at normal incidence, and the colour is that of its mirror reflection in daylight. They and ε are means over polarisations. The film is free-standing and has that mean ε, and the sunlight is AM1.5G. The sphere is far smaller than the wavelength, and a value for a range is a mean over photon energy.", "r²SCAN+rVV10 puts the filled d bands of Au too high, so any transitions from them begin too low, in a true metal by some tenths of an eV. r²SCAN+rVV10 misplaces the f levels of La, so the transitions from or to them are unreliable.", "The lowest plasmon is taken as the first energy at which ε₁ rises through zero with an ε₂ under 2, or under 5 if that zero is sharp. The strongest peak of energy loss can lie far higher. Over 8 eV ε₁ often grazes zero, so the plasmon can be many eV wide, and another zero could have counted. Its energy hasn't been tested against measurement."], "values": {"unscreened_plasma_energy_of_free_electrons_eV": 2.23, "least_unscreened_plasma_energy_over_polarisations_eV": 1.61, "polarisation_of_plasmon_and_onset": "in the direction in which the crystal conducts best", "lowest_plasmon_eV": 13.26, "interband_onset_eV": null, "reflectance_percent": {"450 nm": 46, "550 nm": 44, "633 nm": 45, "650 nm": 45}, "permittivity_at_633_nm": {"ε1": 10, "ε2": 16}, "interband_ε2": {"0.5 eV": 23, "0.75 eV": 15, "1 eV": 12, "1.25 eV": 9.1, "1.5 eV": 12, "2 eV": 16, "3 eV": 13, "5 eV": 8.0}, "colour_CIELAB": {"L*": 72, "a*": 1, "b*": -1, "C*": 1}, "sunlight_absorbed_by_an_opaque_piece_percent": 56, "daylight_through_a_10_nm_film_percent": 28, "width_of_hyperbolic_range_eV": 0.0, "absorption_of_a_small_sphere_in_water_um2_per_um3": {"400 to 700 nm": 12, "700 to 1350 nm": 4.2}, "mean_interband_ε2_from_800_to_2500_nm": 13}, "structure": {"cell": {"a": 14.033, "b": 4.197, "c": 8.887, "beta": 122.12}, "sites": [["La", "2a", 0, 0, 0], ["La", "4i", 0.3538, 0, 0.27], ["Au", "4i", 0.3385, 0, 0.6354], ["As", "4i", 0.0686, 0, 0.4089], ["As", "4i", 0.3239, 0, 0.9109]], "relaxed_in": "r²SCAN+rVV10", "starting_structure": "a calculated one from the Alexandria database"}, "ground_state": {"method": "r²SCAN+rVV10", "program": "dft", "energy_above_hull_meV_per_atom": 74, "magnetic_order": "none"}, "notes_on_the_results": {"notes": ["The free electrons' plasma energy is 2.23 eV (2.6 along b, 2.3 at 18° from a and 1.6 at 50° from c). The plasmon is given for light polarised in the direction in which the crystal conducts best. That polarisation's ε₁ first rises through zero at 0.86 eV, but with an ε₂ of 10 that is too damped to count as a plasmon. The lowest zero that is sharp, or has little loss, is the plasmon at 13.26 eV.", "Up to 8 eV, the mean ε₂ of the transitions between bands has a local peak of 16 at 1.8 eV. For light polarised in the direction in which the crystal conducts best, the ε₂ of the transitions between bands is already over 1 at 0.3 eV, the lowest energy that is looked at, so no onset is given. A clear window, in which it stays under 1 just above the plasmon, is looked for only where the plasmon lies under 5 eV.", "At 633 nm, depending on the polarisation, the reflectance runs from 40 to 48%, a contrast of 8 points.", "The absorption of a small sphere of it in water has no strong, clear peak between 0.5 and 5 eV, but rises to 54 μm² per μm³ by 5 eV. The sphere's plasmon needs ε₁ near −3.5 and a small ε₂.", "From 3.07 eV to 4.96 eV, ε₁ is negative for one polarisation and positive for another, and that is the widest of several such stretches. But to count as hyperbolic it has to be larger in size than ε₂ in both, and no such range is 0.05 eV wide. Within that stretch it comes nearest at 4.16 eV, where ε is −1.1 + 10i at 18° from c and 2.1 + 8.5i at 51° from a."]}, "run_times": {"this_property": ["r²SCAN+rVV10 single point with independent-particle optics (9 atoms, 288 k-points, 164 bands, k·p interpolation between the k-points): 64 s on 16 vCPUs (AMD EPYC)."]}}